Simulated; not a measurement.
{"film": "organosilicate glass (SiCOH) with one methyl group to three Si", "guest": "Cd", "charge": "0", "method": "Plane-wave PAW DFT in our DFT code, at Γ, in fixed periodic cells with one added atom of the guest. Many starts were proposed by a learned potential, and r²SCAN found every structure here, with a cutoff of 330 eV, coarse grids and a held total spin. Energies are single points at those structures, with a free spin and the program's search for lower electronic states, in r²SCAN, r²SCAN+rVV10 and PBEsol at 570 eV, and in HSE06 and DD-PBE0 at 510 eV. (The cutoffs are smooth, and the program's warnings quote their upper ends, 10% higher.) Another method may prefer another site, spin or path than r²SCAN's. DD-PBE0 is PBE0 with 1/ε∞ of exact exchange, here 0.48. A full shell with a wide gap was tested for a magnetic state only in r²SCAN. There is no spin–orbit coupling, and no thermal or zero-point term. A cell's highest filled and lowest empty Kohn–Sham levels are given where they lie at the guest, shifted for its images, which can put them outside the gap.", "cells": "The film is modelled by 5 periodic cells, with no surface, which were chosen from 12 for a low energy and a wide gap. Each was built from chosen groups, with no dangling bond, by Wooten, Winer and Weaire's bond switching on our own rough springs, at a chosen 1.72 g/cm³, so its chemistry is assumed, and a deposited film has more defects. The learned potential PET-MAD-S 1.6 then relaxed each, with or without a brief anneal, and kept whichever of 60 or more local disturbances lowered it, and r²SCAN+rVV10 relaxed it to zero stress. This record uses 3 of them.", "check_against_measurements": "This film and charge haven't been checked. In the method's main check, which it missed, singly charged ions' barriers in SiO₂ and As₂Se₃ were about a quarter too low. Six looser comparisons were from 56% too low to 31% too high, and four disputed or doubtful measurements were missed by factors of 2 to 9.", "known_errors": "Cells' barriers scatter by a median 21% of their mean. A missed chain leaves a barrier too high, and a missed site too low. Searched twice as hard from another seed, 11 barriers under 2.8 eV moved by a mean of 7% (37% at worst). Higher ones are usually too high: 11 moved by a mean of 12% (39% at worst), mostly downwards. The RPA, at r²SCAN's structures, differed from 113 full shells' barriers by a mean of 4%, and VASP's r²SCAN from 14 barriers by 1%. In cells four times as large, 9 barriers at charge +1 moved by a mean of 1.4%, and 3 other saddles weren't found again. Real films have rarer and deeper traps, and other defects, than a few small cells do.", "film_alone": {"atoms_in_a_cell": {"Si": 30, "C": 10, "O": 55, "H": 30}, "density_g_per_cm3": 1.79, "r²SCAN_permittivity_at_Γ_as_a_median_of_three_cells": {"static": 3.27, "optical": 2.07}, "gap_at_Γ_eV": {"r²SCAN": 6.36, "r²SCAN+rVV10": 6.22, "PBEsol": 5.68, "HSE06": 7.25, "DD-PBE0": 10.12}}, "definitions": "A cell's barrier is the highest top on the lowest chain of hops found that takes the guest from its lowest site to a site at least 10 Å away, and counts from the lowest site. The search, in r²SCAN, pulled the guest from the low sites in many directions, ran elastic bands between some of them, converged the saddles that mattered, and relaxed to both sides of each. The other methods were run only at the first site and r²SCAN's one or two highest tops, so they can miss their own highest. It's that atom's own barrier, with no field and no other defect. The charge is the whole cell's, and the barrier has no correction for its images. The film's strain energy is that of its atoms as they stand, with the guest taken away, over the untouched film. Its lasting change compares the last site with the first, each emptied and relaxed. Two of the film's atoms count as bonded up to 0.33 Å over their covalent radii's sum, unless both are Si, Ge, B or P and they share two or more N, O or C neighbours. A bond is listed as broken or made only if their distance also changes by over 0.5 Å, and a metal's contacts with metals, Si or Ge aren't listed.", "this_charge's_mean_energy_over_the_stablest_at_mid-gap_eV": {"r²SCAN": 0.0, "HSE06": 0.0}, "mean_barrier_eV": {"r²SCAN": 0.75, "r²SCAN+rVV10": 0.72, "PBEsol": 0.64, "HSE06": 0.85, "DD-PBE0": 0.89}, "methods_spread_percent_of_r²SCAN's": 33, "methods_agree_on_the_cells'_order": true, "rates": {"about": "log₁₀ of the rate a second of such a move, from each method's mean barrier, with an assumed prefactor of 10¹³ a second, no field, and the film and the charge unchanged. An error of 0.2 eV is 1.5 powers of ten at 400 °C.", "100 °C": {"r²SCAN": 2.9, "r²SCAN+rVV10": 3.3, "PBEsol": 4.4, "HSE06": 1.5, "DD-PBE0": 1.0, "r²SCAN's_slowest_and_fastest_cells": [-2.0, 8.1]}, "400 °C": {"r²SCAN": 7.4, "r²SCAN+rVV10": 7.6, "PBEsol": 8.2, "HSE06": 6.6, "DD-PBE0": 6.3, "r²SCAN's_slowest_and_fastest_cells": [4.7, 10.3]}}, "by_cell": {"cell 1": {"search": "155 pulls and 4 bands met 28 sites and 12 converged saddles, in 6,531 force calls, of which the last 3,681 gained little or nothing.", "barrier_eV": {"r²SCAN": 0.77, "r²SCAN+rVV10": 0.72, "PBEsol": 0.67, "HSE06": 0.89, "DD-PBE0": 0.95}, "r²SCAN": {"lowest_site": {"film's_bonds_changed": "none", "neighbours_Å": "none (the nearest is H at 2.94)", "guest's_Bader_charge_e": 0.09, "cell's_moment_μB": 0, "highest_filled_level": {"over_the_film's_valence_edge_eV": 2.35, "share_on_the_guest": 0.74}, "film's_strain_energy_eV": 0.02, "atoms_within_3.6_Å_of_the_guest_xyz": "H 1.90 -1.96 1.10; H 2.67 1.68 -0.35; O -2.25 2.27 -0.82; O -0.11 -2.67 -2.02; H -0.73 2.72 1.83; H 0.23 -2.38 2.59"}, "highest_top": {"distance_from_the_lowest_site_Å": 5.7, "film's_bonds_changed_since_then": "none", "neighbours_Å": "none (the nearest is H at 2.59)", "guest's_Bader_charge_e": 0.12, "cell's_moment_μB": 0, "highest_filled_level": {"over_the_film's_valence_edge_eV": 2.77, "share_on_the_guest": 0.68}, "film's_strain_energy_eV": 0.56, "atoms_within_3.6_Å_of_the_guest_xyz": "H -0.61 -2.16 1.29; H -0.32 2.75 -0.87; O 2.13 0.73 -1.92; H 1.04 2.85 0.26; H -2.27 -2.02 0.73; C -1.65 -2.22 1.60; C 0.72 3.07 -0.76; H 1.51 -2.61 1.21; O -2.05 0.46 2.73; O 0.63 -0.96 -3.31"}, "hops": [{"top_eV": 0.77, "neighbours_at_the_top_Å": "none (the nearest is H at 2.59)", "next_site_eV": 0.32, "neighbours_there_Å": "none (the nearest is H at 2.75)", "guest_moves_Å": 7.2, "film's_largest_move_Å": 0.9, "lesser_sites_passed": 3}, {"top_eV": 0.66, "neighbours_at_the_top_Å": "none (the nearest is H at 2.76)", "next_site_eV": 0.11, "neighbours_there_Å": "none (the nearest is H at 2.79)", "guest_moves_Å": 7.1, "film's_largest_move_Å": 1.1}], "film's_bonds_changed_at_the_end": "none", "lasting_change_in_the_film_eV": 0.0}}, "cell 2": {"search": "128 pulls and 5 bands met 37 sites and 24 converged saddles, in 4,712 force calls, of which the last 3,684 gained little or nothing.", "barrier_eV": {"r²SCAN": 0.36, "r²SCAN+rVV10": 0.38, "PBEsol": 0.32, "HSE06": 0.35, "DD-PBE0": 0.36}, "r²SCAN": {"lowest_site": {"film's_bonds_changed": "none", "neighbours_Å": "none (the nearest is H at 2.86)", "guest's_Bader_charge_e": 0.1, "cell's_moment_μB": 0, "highest_filled_level": {"over_the_film's_valence_edge_eV": 2.27, "share_on_the_guest": 0.74}, "film's_strain_energy_eV": 0.02, "atoms_within_3.6_Å_of_the_guest_xyz": "H -0.69 2.02 -1.90; H 1.34 -1.10 2.67; H -0.20 3.21 0.56; H 2.68 -0.29 1.86; O 0.26 -2.94 -1.58; O -2.69 -1.25 1.86; H 2.11 -0.64 -2.81"}, "highest_top": {"distance_from_the_lowest_site_Å": 3.0, "film's_bonds_changed_since_then": "none", "neighbours_Å": "none (the nearest is H at 2.70)", "guest's_Bader_charge_e": 0.08, "cell's_moment_μB": 0, "highest_filled_level": {"over_the_film's_valence_edge_eV": 2.2, "share_on_the_guest": 0.69}, "film's_strain_energy_eV": 0.22, "atoms_within_3.6_Å_of_the_guest_xyz": "H -1.38 -1.73 1.55; H 1.88 1.44 -1.42; H 0.55 -1.43 -2.59; H 0.47 2.45 -1.76; H -1.26 2.93 -0.09; C 1.36 1.99 -2.20; H -1.18 0.32 3.05; C -0.79 -2.44 2.13; H -0.08 -1.89 2.74; H 1.04 1.28 -2.96; H -1.97 1.68 2.25"}, "hops": [{"top_eV": 0.26, "neighbours_at_the_top_Å": "none (the nearest is H at 2.65)", "next_site_eV": 0.19, "neighbours_there_Å": "none (the nearest is H at 2.87)", "guest_moves_Å": 3.4, "film's_largest_move_Å": 1.9, "lesser_sites_passed": 1}, {"top_eV": 0.26, "neighbours_at_the_top_Å": "none (the nearest is H at 2.66)", "next_site_eV": 0.0, "neighbours_there_Å": "none (the nearest is H at 2.86)", "guest_moves_Å": 3.3, "film's_largest_move_Å": 0.9}, {"top_eV": 0.09, "neighbours_at_the_top_Å": "none (the nearest is H at 2.75)", "next_site_eV": 0.0, "neighbours_there_Å": "none (the nearest is H at 2.85)", "guest_moves_Å": 0.0, "film's_largest_move_Å": 1.8}, {"top_eV": 0.36, "neighbours_at_the_top_Å": "none (the nearest is H at 2.70)", "next_site_eV": 0.1, "neighbours_there_Å": "none (the nearest is H at 2.94)", "guest_moves_Å": 6.1, "film's_largest_move_Å": 0.5}, {"top_eV": 0.36, "neighbours_at_the_top_Å": "none (the nearest is H at 2.74)", "next_site_eV": 0.19, "neighbours_there_Å": "none (the nearest is H at 2.86)", "guest_moves_Å": 3.9, "film's_largest_move_Å": 1.1}, {"top_eV": 0.26, "neighbours_at_the_top_Å": "none (the nearest is H at 2.65)", "next_site_eV": 0.0, "neighbours_there_Å": "none (the nearest is H at 2.85)", "guest_moves_Å": 3.3, "film's_largest_move_Å": 0.9}], "film's_bonds_changed_at_the_end": "none", "lasting_change_in_the_film_eV": 0.0}}, "cell 3": {"search": "102 pulls and 2 bands met 30 sites and 17 converged saddles, in 5,110 force calls, of which the last 3,652 gained little or nothing.", "barrier_eV": {"r²SCAN": 1.11, "r²SCAN+rVV10": 1.06, "PBEsol": 0.91, "HSE06": 1.31, "DD-PBE0": 1.35}, "r²SCAN": {"lowest_site": {"film's_bonds_changed": "none", "neighbours_Å": "none (the nearest is H at 3.37)", "guest's_Bader_charge_e": 0.08, "cell's_moment_μB": 0, "highest_filled_level": {"over_the_film's_valence_edge_eV": 2.38, "share_on_the_guest": 0.81}, "film's_strain_energy_eV": 0.0, "atoms_within_3.6_Å_of_the_guest_xyz": "H -0.58 1.92 -2.71; O 3.38 -0.81 -0.65; O -2.12 1.67 2.31"}, "highest_top": {"distance_from_the_lowest_site_Å": 7.3, "film's_bonds_changed_since_then": "none", "neighbours_Å": "none (the nearest is H at 2.80)", "guest's_Bader_charge_e": 0.13, "cell's_moment_μB": 0, "highest_filled_level": {"over_the_film's_valence_edge_eV": 2.89, "share_on_the_guest": 0.63}, "film's_strain_energy_eV": 0.68, "atoms_within_3.6_Å_of_the_guest_xyz": "H -1.68 -1.57 1.60; O -0.01 2.48 -1.31; H -2.20 -1.90 -0.05; H 1.86 -0.92 -2.04; H 1.74 1.82 1.47; C -1.77 -2.35 0.84; O 1.04 -2.62 1.54; Si -0.14 -3.19 0.53; H -2.53 0.91 1.91; O 3.25 0.30 0.50; H -2.56 -0.98 -1.91; Si 1.39 2.99 -0.65; C 1.43 2.82 1.19; O 0.37 -3.24 -1.01; H 0.46 3.02 1.64; H -3.51 0.18 0.64; O 2.59 2.12 -1.31"}, "hops": [{"top_eV": 1.11, "neighbours_at_the_top_Å": "none (the nearest is H at 2.80)", "next_site_eV": 0.0, "neighbours_there_Å": "none (the nearest is H at 3.38)", "guest_moves_Å": 11.7, "film's_largest_move_Å": 1.8, "lesser_sites_passed": 1}], "film's_bonds_changed_at_the_end": "none", "lasting_change_in_the_film_eV": 0.0}}}, "run_times": ["further relaxations at one charge, in r²SCAN at the searches' cutoff, in our DFT code, 3 runs (126 atoms): 46 to 52 s each on one H100.", "a stretch of the search for hops, in r²SCAN at the searches' cutoff, in our DFT code, 3 runs (126 atoms): 492 to 648 s each on one H100.", "single points in r²SCAN, with the search for lower states, in our DFT code, 7 runs (125 to 126 atoms): 110 to 364 s each on 8 vCPUs (AMD EPYC 9755).", "single points in r²SCAN, then r²SCAN+rVV10, then PBEsol, with the search for lower states, in our DFT code, 8 runs (126 atoms): 92 to 182 s each on 8 vCPUs (AMD EPYC 9755).", "single points in HSE06, then DD-PBE0, with the search for lower states, in our DFT code, 8 runs (126 atoms): 15 to 48 s each on one H100.", "relaxations of the film with the guest taken out, in r²SCAN at the searches' cutoff, in our DFT code, 3 runs (125 atoms): 65 to 142 s each on 4 vCPUs (AMD EPYC 9755)."]}